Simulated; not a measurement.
{"formula": "HfTi2NiPd3As4", "space_group": "Pm", "property": "orbital make-up of the electronic states", "method": {"name": "r²SCAN, with Löwdin's projections of the states", "program": "our DFT code", "known_error": "In our tests on 61 crystals, our DFT code and VASP agreed within 0.05 eV on a centre and 1 point on a share nine times in ten, but another choice of orbitals often changes a share by 10 to 60% of itself, and typically moves a centre by 0.1 eV, or by 0.3 for an early metal's d and 0.7 for a metal's p."}, "notes": ["Our DFT code projects the states on free atoms' orbitals, made orthogonal by Löwdin's method, and our own script averages over energy, so counts and shares are approximate.", "A shell's centre is the mean energy of the middle 80% of its filled states, over all its element's atoms, and its marks are the means around their 10% and 90% points. Its count includes its share of the bonds, so a formally empty shell has one too.", "Energies are from the Fermi level, and states are counted down to −12 eV, or −17 for Hf 5d, Ti 3d, As 4s and As 4p. A shell may have gaps between its marks, so its centre is a mean and needn't be a level. Weight in a distant band can pull a mark far out, and the centre too.", "Densities of states are of both spins, and are converged to about 5%, except beside narrow peaks and in dips. Those at the Fermi level are averaged over about 0.1 eV, so beside a steep edge they take in its tail.", "The rest of the states lies in shells that aren't named, such as most elements' outer s, or in no orbital, as between the atoms. Most metals' empty p shells aren't projected on, so their neighbours' counts and shares take in part of that weight.", "These states are calculated without spin–orbit coupling, which would split Hf 5d."], "values": {"filled_shells": {"Hf 5d": {"electrons_per_atom": 3.2, "centre_eV": -3.31, "lower_mark_eV": null, "upper_mark_eV": -0.7}, "Ti 3d": {"electrons_per_atom": 2.9, "centre_eV": -2.24, "lower_mark_eV": -6.0, "upper_mark_eV": -0.6}, "Ni 3d": {"electrons_per_atom": 8.9, "centre_eV": -2.09, "lower_mark_eV": -3.9, "upper_mark_eV": -0.9}, "Pd 4d": {"electrons_per_atom": 9.2, "centre_eV": -3.84, "lower_mark_eV": -5.7, "upper_mark_eV": -1.7}, "As 4s": {"electrons_per_atom": 1.6, "centre_eV": -12.12, "lower_mark_eV": -13.0, "upper_mark_eV": -7.3}, "As 4p": {"electrons_per_atom": 3.8, "centre_eV": -4.24, "lower_mark_eV": -6.5, "upper_mark_eV": -1.2}}, "states_at_the_fermi_level_per_eV_per_atom": 0.13, "mean_states_per_eV_per_atom_in_ranges_from_the_fermi_level": {"−1.5 to 0 eV": 0.59, "−0.3 to 0 eV": 0.16, "0 to 0.3 eV": 0.38, "0 to 1.5 eV": 0.74}, "shares_at_the_fermi_level_percent": {"Ti 3d": 44, "As 4p": 17, "Pd 4d": 13, "Ni 3d": 11, "Hf 5d": 10, "As 4s": 1, "the rest": 4}, "states_at_the_fermi_level_per_eV_per_atom_of_its_element": {"Hf 5d": 0.14, "Ti 3d": 0.32, "Ni 3d": 0.16, "Pd 4d": 0.065, "As 4s": 0.003, "As 4p": 0.064}}, "structure": {"cell": {"a": 6.436, "b": 3.782, "c": 7.511, "beta": 90.57}, "sites": [["Hf", "1a", 0, 0, 0], ["Ti", "1a", 0.5009, 0, 0.1273], ["Ti", "1b", 0.9179, 0.5, 0.6202], ["Ni", "1b", 0.8263, 0.5, 0.2517], ["Pd", "1a", 0.084, 0, 0.3697], ["Pd", "1a", 0.6078, 0, 0.735], ["Pd", "1b", 0.3119, 0.5, 0.8702], ["As", "1a", 0.1984, 0, 0.6791], ["As", "1a", 0.6914, 0, 0.4175], ["As", "1b", 0.233, 0.5, 0.1975], ["As", "1b", 0.71, 0.5, 0.9473]], "relaxed_in": "r²SCAN", "starting_structure": "a calculated one from the Open Quantum Materials Database"}, "ground_state": {"method": "r²SCAN", "program": "our DFT code", "energy_above_hull_meV_per_atom": 36, "magnetic_order": "none"}, "notes_on_the_results": {"notes": ["Part of Hf 5d lies far down, among the s bands, which pull its lower mark down to −8.7 eV, so that isn't given as a value.", "Within 1.5 eV of the Fermi level the density of states, per eV and atom and averaged over about 0.1 eV, is highest (1.00) at −0.75 eV. Within 1.5 eV of the Fermi level it is lowest (0.13) at −0.05 eV."]}, "run_times": {"this_property": ["Our DFT code, r²SCAN single point with density of states (11 atoms, 270 k-points, 1,530-point k-mesh for the density of states): 89 s on 16 vCPUs (AMD EPYC)."]}}